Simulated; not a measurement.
{"formula": "LaUO2I2", "space_group": "P4mm", "property": "magnetic ordering temperature, exchange couplings and magnons", "method": {"name": "r²SCAN+rVV10 fit to collinear orders' energies, with a classical Monte Carlo", "program": "The DFT code and UppASD 6.0.2", "known_error": "Our tests had too few crystals with such spins to give its error."}, "notes": ["These values belong to the calculated collinear order, which may well not be the real one, and another order would have others.", "The couplings are from the energies of collinear orders, with the relaxed crystal held. 14 runs were made, in cells of up to 24 atoms. The k-meshes have 32 to 75 points. The order's distortion, which is averaged out of the structure, is left out of these runs too. It lowers the calculated order, so the model can understate that order's stability and its ordering temperature.", "The Curie–Weiss temperature is much rougher than an ordering temperature, and can have the wrong sign where couplings compete.", "With the same couplings, quantum spins S would have mean-field and Curie–Weiss temperatures (S + 1)/S times as large as these classical ones.", "The remaining notes are on the crystal's structure and ground state.", "A partly filled 5f shell has several states in r²SCAN, and a calculation can end in one that is up to 0.1 eV per atom above the lowest, with another gap and another ranking of the magnetic orders.", "The ground state's moments on uranium are the spins alone, without the orbital moments that spin–orbit coupling brings. The real moments on uranium, and their order, may be quite different, or they may vanish.", "r²SCAN puts the filled 5f levels of uranium too high and the empty ones too low, so the real gap may be much wider than r²SCAN's, as it was by 1.5 to 2 eV in our tests of three dioxides.", "With spin–orbit coupling a gap in r²SCAN+rVV10 is usually too narrow, so it needn't be nearer the real one than the gap without.", "r²SCAN+rVV10 can choose the wrong magnetic order, or give one to a crystal that really has none."], "caution": "Some of these results are doubtful; see the notes after them.", "structure": {"cell": {"a": 4.096, "c": 9.15}, "sites": [["La", "1a", 0, 0, 0], ["U", "1b", 0.5, 0.5, 0.2644], ["O", "2c", 0.5, 0, 0.1334], ["I", "1a", 0, 0, 0.4606], ["I", "1b", 0.5, 0.5, 0.7949]], "relaxed_in": "r²SCAN+rVV10", "starting_structure": "a calculated one from the Open Quantum Materials Database"}, "values": {"neel_temperature_K": null}, "ground_state": {"method": "r²SCAN+rVV10", "program": "dft", "energy_above_hull_meV_per_atom": 2, "magnetic_order": "antiferromagnetic"}, "notes_on_the_results": {"notes": ["Because of the f moments of U, none of the figures below is given as a value.", "They are fitted to E = −Σ J e·e over pairs of unit vectors, so a positive J favours parallel spins. There are 4 couplings, out to 9.1 Å, which take in those of longer bonds. Of the couplings, 1 is too small to tell from none, and taken as none. The fit misses the energies by 8.9 meV per spin, where those energies span 490 meV per spin. So large a misfit could hide weak couplings that matter, so the results are rough. The spins are U 3.0 μB, by the orders' net moments. Spin–orbit coupling is left out, and the functional describes the f moments of U badly, so what follows may be far from the truth.", "The chief couplings in meV, each with the first atom's number of such neighbours and how their spins lie: U–U +118.6 (4 at 4.10 Å, 25% opposed), −29.1 (4 at 5.79 Å, half opposed), −42.2 (4 at 8.19 Å, half opposed).", "All of one atom's couplings add up to: U +237 meV. In such a sum each counts as positive where it favours this order. In the model, parallel spins lie 24 meV per spin above this order, with the structure held.", "Cooled in UppASD, the model ends in a spiral or canted state, 28 meV per spin below this order. That gain is 18.9% of the cooled state's energy. In that state the U–U pairs at 4.10 Å that are opposed in this order have a mean cosine of +0.53, and the U–U pairs at 4.10 Å that are parallel in this order have a mean cosine of +0.54.", "In a classical Monte Carlo (UppASD) the cooled state orders at 285 K, against 1130 K in mean field. That state isn't the collinear order that was calculated. In one direction its order has next to no stiffness, since its layers or chains are hardly coupled or since couplings cancel, and a lone layer or chain of such spins never quite orders. So the Monte Carlo's figure is only an estimate: the temperature at which the order spreads across the finite sample that was simulated, or across one of its layers. Whether and where the real crystal orders would depend on its anisotropy and on quantum fluctuations, which are left out. The Curie–Weiss temperature is +731 K for these classical spins.", "The remaining notes are on the crystal's structure and ground state.", "In its magnetic order, a distortion strains the crystal by up to 0.8% and shifts atoms by up to 0.01 Å, which is averaged out in the structure that is given.", "The ground state's band edges weren't searched for again with spin–orbit coupling, so its gap with that may be too wide."]}, "run_times": {"this_property": ["r²SCAN+rVV10 single point, 6 runs (24 atoms, spin-polarised): from 76 s (32 k-points) to 13 min (36 k-points) on 16 vCPUs (Intel Xeon), summing to 30 min.", "r²SCAN+rVV10 single point, 8 runs (12 atoms, spin-polarised): from 60 s (64 k-points) to 11 min (72 k-points) on 4 vCPUs (Intel Xeon), summing to 24 min.", "UppASD, classical Heisenberg Monte Carlo temperature scan with the model's ground state (4 spins and 24 couplings per cell, supercells of some thousands of spins): 77 s on 16 vCPUs (AMD EPYC).", "Together these used 10 vCPU-hours."]}}